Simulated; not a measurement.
{"material": "amorphous Al₀.₆Zn₀.₄O₁.₃ on 4H-SiC", "family": "amorphous insulators on GaN and silicon carbide", "design": {"channel": "4H-SiC", "host": "Al", "guest": "Zn", "share": 0.4, "nitrogen": 0}, "what": "one periodic stack of amorphous Al₀.₆Zn₀.₄O₁.₃ and 4H-SiC(0001), with two interfaces", "formula": "Al32Zn21C120H24O81Si120", "method": "Quenched from the melt with the learned potential PET-MAD, and partly relaxed in r²SCAN with the channel's inner planes held. The barriers use this stack's line-up, HSE06 edges for the channel, and dielectric-dependent PBE0 edges for the vibrating glass. The channel is two mirrored halves, whose backs are capped with hydrogen and face each other across a gap.", "check_against_measurements": {"summary": "Barriers for holes were compared with 18 photoemission values from three groups, mostly of simple oxides on GaN. A change of insulator within one group's values was 0.63 eV off, against 1.03 eV for predicting no change, but among the metal oxides alone it was hardly better than predicting no change. Barriers for electrons failed the same check (1.6 eV off, no better than no change), and oxynitrides, the interface's own dipole and the other properties are unchecked.", "properties": {"barrier for holes": {"bar": "missed, with an error in a change of 0.63 eV, where 0.5 was allowed and predicting no change gives 1.03", "least_change_taken_as_resolved": "0.65 eV"}}, "failed": {"barrier for electrons": "an error in a change of 1.63 eV, against a bar of 0.50 and 1.60 for predicting no change"}}, "known_limit": "Against 12 measured cases on GaN and SiC, ten of this method's conduction edges were within about 0.8 eV, as often high as low. MgO's was about 3 eV too low, and that of an oxide of Al and Ti 1.5 eV too high. So a change in the barrier for electrons between insulators was no better than predicting none.", "caveats": ["By our own rule, a cell is partly crystallised if its cations' strongest Bragg peak is over half a perfect crystal's. Glassy ones have 0.15 to 0.4 of it, and some lie between.", "The hybrid's gaps of these glasses can miss those of real films by about 2 eV either way. Silica's is 9.9 eV against a measured 8.9 (Afanas'ev and Stesmans, 2000), and MgO's barriers on GaN are 2.3 eV for holes and 0.1 for electrons, against a measured 1.2 and 2.8 (Supardan and colleagues, 2019)."], "against_photoemission": "This very pair wasn't compared. In the check's Al₂O₃ on 4H-SiC, the insulator's conduction edge over the channel's valence edge is 0.82 eV below one group's measured value, and the barrier for holes is 0.71 eV above one group's measured value. This design may miss by another amount.", "quench_ps": 14.4, "partly_crystallised": false, "strongest_bragg_peak_of_the_cations": 0.176, "barriers_ev": {"electrons": 0.052, "holes": 2.475}, "r2scan_gap_at_one_k_point_ev": 2.442, "largest_force_left_ev_angstrom": 0.047, "structure_from_learned_potential": {"lattice_angstrom": [[9.228, 5.328, 0.0], [-9.228, 5.328, 0.0], [0.0, 0.0, 47.252]], "sites_fractional": [["Si", 0.0004, 0.5019, 0.5811], ["Si", 0.166, 0.8375, 0.5795], ["Si", 0.0046, 0.0066, 0.581], ["Si", 0.1758, 0.34, 0.5801], ["Si", 0.3326, 0.6714, 0.5788], ["Si", 0.3361, 0.1693, 0.5811], ["Si", 0.5024, 0.5086, 0.58], ["Si", 0.6643, 0.837, 0.5777], ["Si", 0.4955, 0.996, 0.5781], ["Si", 0.6679, 0.334, 0.5812], ["Si", 0.8295, 0.6731, 0.5824], ["Si", 0.8385, 0.1702, 0.5794], ["C", 0.1648, 0.6683, 0.5668], ["C", 0.3329, 0.0038, 0.5658], ["C", 0.1706, 0.171, 0.5671], ["C", 0.3364, 0.5064, 0.5661], ["C", 0.4976, 0.8337, 0.5648], ["C", 0.5025, 0.3382, 0.5683], ["C", 0.6674, 0.6704, 0.5661], ["C", 0.8362, 0.0033, 0.5668], ["C", 0.6672, 0.1671, 0.5672], ["C", 0.8333, 0.5042, 0.5688], ["C", 0.9978, 0.8359, 0.5678], ["C", 0.005, 0.3378, 0.5672], ["Si", 0.1659, 0.6665, 0.5267], ["Si", 0.3329, 0.0009, 0.5264], ["Si", 0.1673, 0.1671, 0.527], ["Si", 0.3338, 0.5011, 0.5264], ["Si", 0.4992, 0.833, 0.5257], ["Si", 0.5005, 0.3341, 0.5273], ["Si", 0.667, 0.6668, 0.5265], ["Si", 0.8343, 0.0008, 0.5267], ["Si", 0.6667, 0.1669, 0.5269], ["Si", 0.8332, 0.5011, 0.5276], ["Si", 0.9991, 0.8335, 0.5273], ["Si", 0.0011, 0.3343, 0.5269], ["C", 0.1667, 0.5, 0.5135], ["C", 0.3333, 0.8333, 0.5135], ["C", 0.1667, 1.0, 0.5135], ["C", 0.3333, 0.3333, 0.5135], ["C", 0.5, 0.6667, 0.5135], ["C", 0.5, 0.1667, 0.5135], ["C", 0.6667, 0.5, 0.5135], ["C", 0.8333, 0.8333, 0.5135], ["C", 0.6667, 1.0, 0.5135], ["C", 0.8333, 0.3333, 0.5135], ["C", 0.0, 0.6667, 0.5135], ["C", 0.0, 0.1667, 0.5135], ["Si", 0.1667, 0.5, 0.4734], ["Si", 0.3333, 0.8333, 0.4734], ["Si", 0.1667, 1.0, 0.4734], ["Si", 0.3333, 0.3333, 0.4734], ["Si", 0.5, 0.6667, 0.4734], ["Si", 0.5, 0.1667, 0.4734], ["Si", 0.6667, 0.5, 0.4734], ["Si", 0.8333, 0.8333, 0.4734], ["Si", 0.6667, 1.0, 0.4734], ["Si", 0.8333, 0.3333, 0.4734], ["Si", 0.0, 0.6667, 0.4734], ["Si", 0.0, 0.1667, 0.4734], ["C", 0.1667, 0.6667, 0.46], ["C", 0.3333, 0.0, 0.46], ["C", 0.1667, 0.1667, 0.46], ["C", 0.3333, 0.5, 0.46], ["C", 0.5, 0.8333, 0.46], ["C", 0.5, 0.3333, 0.46], ["C", 0.6667, 0.6667, 0.46], ["C", 0.8333, 0.0, 0.46], ["C", 0.6667, 0.1667, 0.46], ["C", 0.8333, 0.5, 0.46], ["C", 0.0, 0.8333, 0.46], ["C", 0.0, 0.3333, 0.46], ["Si", 0.1667, 0.6667, 0.4201], ["Si", 0.3333, 0.0, 0.4201], ["Si", 0.1667, 0.1667, 0.4201], ["Si", 0.3333, 0.5, 0.4201], ["Si", 0.5, 0.8333, 0.4201], ["Si", 0.5, 0.3333, 0.4201], ["Si", 0.6667, 0.6667, 0.4201], ["Si", 0.8333, 0.0, 0.4201], ["Si", 0.6667, 0.1667, 0.4201], ["Si", 0.8333, 0.5, 0.4201], ["Si", 0.0, 0.8333, 0.4201], ["Si", 0.0, 0.3333, 0.4201], ["C", 1.0, 0.5, 0.4069], ["C", 0.1667, 0.8333, 0.4069], ["C", 0.0, 0.0, 0.4069], ["C", 0.1667, 0.3333, 0.4069], ["C", 0.3333, 0.6667, 0.4069], ["C", 0.3333, 0.1667, 0.4069], ["C", 0.5, 0.5, 0.4069], ["C", 0.6667, 0.8333, 0.4069], ["C", 0.5, 1.0, 0.4069], ["C", 0.6667, 0.3333, 0.4069], ["C", 0.8333, 0.6667, 0.4069], ["C", 0.8333, 0.1667, 0.4069], ["Si", 1.0, 0.5, 0.3668], ["Si", 0.1667, 0.8333, 0.3668], ["Si", 0.0, 0.0, 0.3668], ["Si", 0.1667, 0.3333, 0.3668], ["Si", 0.3333, 0.6667, 0.3668], ["Si", 0.3333, 0.1667, 0.3668], ["Si", 0.5, 0.5, 0.3668], ["Si", 0.6667, 0.8333, 0.3668], ["Si", 0.5, 1.0, 0.3668], ["Si", 0.6667, 0.3333, 0.3668], ["Si", 0.8333, 0.6667, 0.3668], ["Si", 0.8333, 0.1667, 0.3668], ["C", 0.1667, 0.6667, 0.3535], ["C", 0.3333, 0.0, 0.3535], ["C", 0.1667, 0.1667, 0.3535], ["C", 0.3333, 0.5, 0.3535], ["C", 0.5, 0.8333, 0.3535], ["C", 0.5, 0.3333, 0.3535], ["C", 0.6667, 0.6667, 0.3535], ["C", 0.8333, 0.0, 0.3535], ["C", 0.6667, 0.1667, 0.3535], ["C", 0.8333, 0.5, 0.3535], ["C", 0.0, 0.8333, 0.3535], ["C", 0.0, 0.3333, 0.3535], ["H", 0.1667, 0.6667, 0.3308], ["H", 0.3333, 0.0, 0.3308], ["H", 0.1667, 0.1667, 0.3308], ["H", 0.3333, 0.5, 0.3308], ["H", 0.5, 0.8333, 0.3308], ["H", 0.5, 0.3333, 0.3308], ["H", 0.6667, 0.6667, 0.3308], ["H", 0.8333, 0.0, 0.3308], ["H", 0.6667, 0.1667, 0.3308], ["H", 0.8333, 0.5, 0.3308], ["H", 0.0, 0.8333, 0.3308], ["H", 0.0, 0.3333, 0.3308], ["Si", 0.0041, 0.5025, 0.9974], ["Si", 0.1642, 0.8313, 0.9994], ["Si", 0.9995, 0.003, 0.002], ["Si", 0.1636, 0.3393, 0.0004], ["Si", 0.3362, 0.6674, 0.0009], ["Si", 0.3285, 0.168, 0.0001], ["Si", 0.499, 0.5028, 0.9997], ["Si", 0.6665, 0.8358, 0.0019], ["Si", 0.4962, 0.0021, 0.0002], ["Si", 0.6641, 0.3325, 0.9974], ["Si", 0.8328, 0.6724, 0.0012], ["Si", 0.8249, 0.1602, 0.9988], ["C", 0.1677, 0.6672, 0.0129], ["C", 0.3293, 0.0, 0.0129], ["C", 0.1646, 0.1716, 0.0136], ["C", 0.3329, 0.5006, 0.0141], ["C", 0.5, 0.8362, 0.0134], ["C", 0.4996, 0.3349, 0.0121], ["C", 0.6648, 0.6682, 0.0142], ["C", 0.8321, 0.0002, 0.0145], ["C", 0.6634, 0.1684, 0.0129], ["C", 0.8338, 0.5018, 0.0106], ["C", 0.0012, 0.8355, 0.0139], ["C", 0.9935, 0.3322, 0.0121], ["Si", 0.1666, 0.6665, 0.053], ["Si", 0.3326, 0.9999, 0.0531], ["Si", 0.1664, 0.1679, 0.0535], ["Si", 0.3333, 0.4998, 0.0536], ["Si", 0.5, 0.8339, 0.0535], ["Si", 0.5003, 0.3336, 0.0527], ["Si", 0.6662, 0.6668, 0.0537], ["Si", 0.8331, 0.0003, 0.0539], ["Si", 0.6663, 0.1676, 0.0529], ["Si", 0.8335, 0.4997, 0.0522], ["Si", 0.0005, 0.8336, 0.0536], ["Si", 0.9984, 0.3332, 0.0526], ["C", 0.1667, 0.5, 0.0665], ["C", 0.3333, 0.8333, 0.0665], ["C", 0.1667, 1.0, 0.0665], ["C", 0.3333, 0.3333, 0.0665], ["C", 0.5, 0.6667, 0.0665], ["C", 0.5, 0.1667, 0.0665], ["C", 0.6667, 0.5, 0.0665], ["C", 0.8333, 0.8333, 0.0665], ["C", 0.6667, 1.0, 0.0665], ["C", 0.8333, 0.3333, 0.0665], ["C", 0.0, 0.6667, 0.0665], ["C", 0.0, 0.1667, 0.0665], ["Si", 0.1667, 0.5, 0.1066], ["Si", 0.3333, 0.8333, 0.1066], ["Si", 0.1667, 1.0, 0.1066], ["Si", 0.3333, 0.3333, 0.1066], ["Si", 0.5, 0.6667, 0.1066], ["Si", 0.5, 0.1667, 0.1066], ["Si", 0.6667, 0.5, 0.1066], ["Si", 0.8333, 0.8333, 0.1066], ["Si", 0.6667, 1.0, 0.1066], ["Si", 0.8333, 0.3333, 0.1066], ["Si", 0.0, 0.6667, 0.1066], ["Si", 0.0, 0.1667, 0.1066], ["C", 0.1667, 0.6667, 0.1199], ["C", 0.3333, 0.0, 0.1199], ["C", 0.1667, 0.1667, 0.1199], ["C", 0.3333, 0.5, 0.1199], ["C", 0.5, 0.8333, 0.1199], ["C", 0.5, 0.3333, 0.1199], ["C", 0.6667, 0.6667, 0.1199], ["C", 0.8333, 0.0, 0.1199], ["C", 0.6667, 0.1667, 0.1199], ["C", 0.8333, 0.5, 0.1199], ["C", 0.0, 0.8333, 0.1199], ["C", 0.0, 0.3333, 0.1199], ["Si", 0.1667, 0.6667, 0.1599], ["Si", 0.3333, 0.0, 0.1599], ["Si", 0.1667, 0.1667, 0.1599], ["Si", 0.3333, 0.5, 0.1599], ["Si", 0.5, 0.8333, 0.1599], ["Si", 0.5, 0.3333, 0.1599], ["Si", 0.6667, 0.6667, 0.1599], ["Si", 0.8333, 0.0, 0.1599], ["Si", 0.6667, 0.1667, 0.1599], ["Si", 0.8333, 0.5, 0.1599], ["Si", 0.0, 0.8333, 0.1599], ["Si", 0.0, 0.3333, 0.1599], ["C", 1.0, 0.5, 0.1731], ["C", 0.1667, 0.8333, 0.1731], ["C", 0.0, 0.0, 0.1731], ["C", 0.1667, 0.3333, 0.1731], ["C", 0.3333, 0.6667, 0.1731], ["C", 0.3333, 0.1667, 0.1731], ["C", 0.5, 0.5, 0.1731], ["C", 0.6667, 0.8333, 0.1731], ["C", 0.5, 1.0, 0.1731], ["C", 0.6667, 0.3333, 0.1731], ["C", 0.8333, 0.6667, 0.1731], ["C", 0.8333, 0.1667, 0.1731], ["Si", 1.0, 0.5, 0.2131], ["Si", 0.1667, 0.8333, 0.2131], ["Si", 0.0, 0.0, 0.2131], ["Si", 0.1667, 0.3333, 0.2131], ["Si", 0.3333, 0.6667, 0.2131], ["Si", 0.3333, 0.1667, 0.2131], ["Si", 0.5, 0.5, 0.2131], ["Si", 0.6667, 0.8333, 0.2131], ["Si", 0.5, 1.0, 0.2131], ["Si", 0.6667, 0.3333, 0.2131], ["Si", 0.8333, 0.6667, 0.2131], ["Si", 0.8333, 0.1667, 0.2131], ["C", 0.1667, 0.6667, 0.2265], ["C", 0.3333, 0.0, 0.2265], ["C", 0.1667, 0.1667, 0.2265], ["C", 0.3333, 0.5, 0.2265], ["C", 0.5, 0.8333, 0.2265], ["C", 0.5, 0.3333, 0.2265], ["C", 0.6667, 0.6667, 0.2265], ["C", 0.8333, 0.0, 0.2265], ["C", 0.6667, 0.1667, 0.2265], ["C", 0.8333, 0.5, 0.2265], ["C", 0.0, 0.8333, 0.2265], ["C", 0.0, 0.3333, 0.2265], ["H", 0.1667, 0.6667, 0.2491], ["H", 0.3333, 0.0, 0.2491], ["H", 0.1667, 0.1667, 0.2491], ["H", 0.3333, 0.5, 0.2491], ["H", 0.5, 0.8333, 0.2491], ["H", 0.5, 0.3333, 0.2491], ["H", 0.6667, 0.6667, 0.2491], ["H", 0.8333, 0.0, 0.2491], ["H", 0.6667, 0.1667, 0.2491], ["H", 0.8333, 0.5, 0.2491], ["H", 0.0, 0.8333, 0.2491], ["H", 0.0, 0.3333, 0.2491], ["O", 0.3712, 0.0829, 0.8253], ["Zn", 0.944, 0.8792, 0.754], ["Zn", 0.2779, 0.8844, 0.8415], ["O", 0.4387, 0.139, 0.9167], ["O", 0.3062, 0.6987, 0.7554], ["O", 0.9908, 0.0003, 0.967], ["O", 0.8309, 0.6974, 0.9668], ["O", 0.6787, 0.1252, 0.9181], ["O", 0.9842, 0.3704, 0.8219], ["O", 0.8763, 0.4468, 0.869], ["O", 0.0361, 0.518, 0.963], ["O", 0.9879, 0.4847, 0.616], ["Zn", 0.0859, 0.0545, 0.6983], ["O", 0.0899, 0.9213, 0.6729], ["Zn", 0.1863, 0.1818, 0.6369], ["O", 0.1599, 0.1694, 0.9092], ["O", 0.8238, 0.6195, 0.8157], ["Al", 0.9377, 0.3366, 0.8589], ["O", 0.9048, 0.6231, 0.9198], ["Zn", 0.6957, 0.5294, 0.9416], ["Al", 0.8506, 0.0047, 0.8544], ["O", 0.4708, 0.9668, 0.6121], ["O", 0.1421, 0.8976, 0.9125], ["Zn", 0.5023, 0.1103, 0.7952], ["O", 0.0764, 0.8568, 0.8262], ["Zn", 0.156, 0.1885, 0.9484], ["O", 0.6722, 0.8414, 0.9657], ["Al", 0.3691, 0.7648, 0.8989], ["Al", 0.2155, 0.8692, 0.6821], ["Al", 0.342, 0.4115, 0.7924], ["O", 0.4921, 0.6435, 0.6592], ["Zn", 0.3712, 0.7232, 0.7941], ["Al", 0.0536, 0.9872, 0.9], ["O", 0.9902, 0.9765, 0.8652], ["O", 0.3798, 0.3702, 0.8715], ["Al", 0.8575, 0.3149, 0.7941], ["Zn", 0.3683, 0.2451, 0.8999], ["Zn", 0.1596, 0.051, 0.8161], ["O", 0.7439, 0.8278, 0.7669], ["O", 0.8355, 0.9152, 0.8217], ["O", 0.4608, 0.5605, 0.7658], ["Zn", 0.7496, 0.0004, 0.64], ["O", 0.4891, 0.0016, 0.761], ["O", 0.5129, 0.8249, 0.9242], ["O", 0.5038, 0.5378, 0.6148], ["O", 0.3439, 0.1705, 0.6161], ["O", 0.0187, 0.0229, 0.6156], ["O", 0.6298, 0.6737, 0.716], ["Al", 0.1844, 0.3846, 0.6893], ["O", 0.3225, 0.537, 0.8146], ["Zn", 0.6843, 0.1063, 0.7476], ["O", 0.8077, 0.129, 0.7812], ["Al", 0.0811, 0.7299, 0.9306], ["O", 0.9376, 0.4758, 0.7747], ["O", 0.5044, 0.4136, 0.8064], ["Al", 0.6185, 0.2482, 0.9272], ["Al", 0.7352, 0.769, 0.8936], ["O", 0.3156, 0.5062, 0.9211], ["O", 0.3253, 0.6733, 0.6148], ["Zn", 0.6249, 0.0412, 0.8816], ["O", 0.0023, 0.7463, 0.7612], ["O", 0.0156, 0.0517, 0.7343], ["O", 0.6487, 0.8351, 0.6118], ["Al", 0.4856, 0.6461, 0.9411], ["O", 0.2003, 0.3795, 0.7644], ["Al", 0.8364, 0.8514, 0.9512], ["O", 0.9041, 0.3954, 0.6651], ["Al", 0.6526, 0.7047, 0.6355], ["O", 0.633, 0.6579, 0.9208], ["O", 0.661, 0.3338, 0.9622], ["O", 0.5099, 0.522, 0.9653], ["O", 0.3073, 0.1589, 0.966], ["O", 0.1951, 0.4786, 0.6582], ["O", 0.1896, 0.2324, 0.6764], ["Al", 0.3786, 0.8619, 0.7356], ["O", 0.6874, 0.8732, 0.8717], ["O", 0.1598, 0.8253, 0.9644], ["Zn", 0.3089, 0.0032, 0.9432], ["Al", 0.6372, 0.6483, 0.7515], ["Zn", 0.5107, 0.7822, 0.8462], ["Al", 0.2962, 0.466, 0.8835], ["Al", 0.8762, 0.351, 0.7026], ["O", 0.3805, 0.9687, 0.6616], ["O", 0.3887, 0.65, 0.8737], ["O", 0.7129, 0.5372, 0.7616], ["O", 0.3276, 0.5286, 0.7092], ["O", 0.7204, 0.183, 0.7117], ["O", 0.2028, 0.6707, 0.919], ["Zn", 0.0267, 0.6781, 0.799], ["Al", 0.3445, 0.5314, 0.6339], ["O", 0.8078, 0.6871, 0.6171], ["O", 0.5585, 0.8703, 0.8099], ["O", 0.7933, 0.1231, 0.9656], ["O", 0.2245, 0.2417, 0.811], ["O", 0.8007, 0.6825, 0.8704], ["Zn", 0.3947, 0.2836, 0.8369], ["Al", 0.6835, 0.4693, 0.7975], ["O", 0.1631, 0.3551, 0.9655], ["O", 0.0294, 0.3291, 0.7106], ["O", 0.6716, 0.3177, 0.6164], ["O", 0.6742, 0.1278, 0.6536], ["Al", 0.6333, 0.9915, 0.9456], ["Al", 0.069, 0.5344, 0.6503], ["Al", 0.7326, 0.935, 0.7937], ["O", 0.1749, 0.7145, 0.6603], ["O", 0.1713, 0.8364, 0.6135], ["Al", 0.1911, 0.5268, 0.9452], ["O", 0.347, 0.6548, 0.9662], ["O", 0.2143, 0.3587, 0.6142], ["O", 0.6559, 0.4022, 0.9071], ["Al", 0.8894, 0.7779, 0.837], ["O", 0.2602, 0.8939, 0.7169], ["O", 0.8882, 0.5038, 0.7164], ["Al", 0.5011, 0.6848, 0.6965], ["Al", 0.8879, 0.5657, 0.7492], ["Zn", 0.0431, 0.2313, 0.7453], ["O", 0.4915, 0.8443, 0.7079], ["Zn", 0.5705, 0.0268, 0.6871], ["Al", 0.3117, 0.8314, 0.6327], ["Zn", 0.4918, 0.1348, 0.6348], ["O", 0.4198, 0.9044, 0.872], ["O", 0.8752, 0.9028, 0.9159], ["O", 0.1969, 0.6897, 0.8218], ["O", 0.7779, 0.8533, 0.6576], ["Al", 0.8034, 0.2909, 0.6355], ["Al", 0.813, 0.5344, 0.8889], ["Al", 0.3106, 0.541, 0.746], ["Zn", 0.9538, 0.8589, 0.6428], ["O", 0.8506, 0.1797, 0.6142], ["Al", 0.1658, 0.511, 0.8306], ["O", 0.4919, 0.9981, 0.9654], ["O", 0.8216, 0.1491, 0.8604], ["O", 0.6839, 0.2972, 0.7996], ["O", 0.1305, 0.4217, 0.8655]]}, "structure_after_r2scan": {"lattice_angstrom": [[9.228, 5.328, 0.0], [-9.228, 5.328, 0.0], [0.0, 0.0, 47.252]], "sites_fractional": [["Si", 0.9999, 0.4988, 0.5812], ["Si", 0.1651, 0.8343, 0.5796], ["Si", 0.0032, 0.0029, 0.5809], ["Si", 0.1746, 0.3369, 0.5799], ["Si", 0.3322, 0.6679, 0.5788], ["Si", 0.3357, 0.1663, 0.5811], ["Si", 0.5018, 0.5052, 0.5797], ["Si", 0.6635, 0.8338, 0.5779], ["Si", 0.4941, 0.9926, 0.5783], ["Si", 0.6673, 0.3305, 0.5816], ["Si", 0.8288, 0.6692, 0.5819], ["Si", 0.8372, 0.1667, 0.5794], ["C", 0.1645, 0.6658, 0.5669], ["C", 0.332, 0.0009, 0.5659], ["C", 0.1695, 0.1679, 0.5672], ["C", 0.3355, 0.5034, 0.566], ["C", 0.4974, 0.8311, 0.5649], ["C", 0.5023, 0.3354, 0.5684], ["C", 0.6669, 0.6678, 0.566], ["C", 0.835, 0.0002, 0.5668], ["C", 0.6661, 0.1641, 0.5673], ["C", 0.8327, 0.501, 0.5689], ["C", 0.9975, 0.8331, 0.5677], ["C", 0.0039, 0.3349, 0.5672], ["Si", 0.1659, 0.6661, 0.5268], ["Si", 0.3328, 0.0004, 0.5265], ["Si", 0.1672, 0.1665, 0.527], ["Si", 0.3337, 0.5008, 0.5264], ["Si", 0.4991, 0.8325, 0.5258], ["Si", 0.5006, 0.3336, 0.5274], ["Si", 0.6669, 0.6665, 0.5265], ["Si", 0.834, 0.0001, 0.5267], ["Si", 0.6664, 0.1662, 0.527], ["Si", 0.8331, 0.5004, 0.5277], ["Si", 0.9991, 0.833, 0.5273], ["Si", 0.0011, 0.3338, 0.527], ["C", 0.1667, 0.5, 0.5135], ["C", 0.3333, 0.8333, 0.5135], ["C", 0.1667, 1.0, 0.5135], ["C", 0.3333, 0.3333, 0.5135], ["C", 0.5, 0.6667, 0.5135], ["C", 0.5, 0.1667, 0.5135], ["C", 0.6667, 0.5, 0.5135], ["C", 0.8333, 0.8333, 0.5135], ["C", 0.6667, 1.0, 0.5135], ["C", 0.8333, 0.3333, 0.5135], ["C", 0.0, 0.6667, 0.5135], ["C", 0.0, 0.1667, 0.5135], ["Si", 0.1667, 0.5, 0.4734], ["Si", 0.3333, 0.8333, 0.4734], ["Si", 0.1667, 1.0, 0.4734], ["Si", 0.3333, 0.3333, 0.4734], ["Si", 0.5, 0.6667, 0.4734], ["Si", 0.5, 0.1667, 0.4734], ["Si", 0.6667, 0.5, 0.4734], ["Si", 0.8333, 0.8333, 0.4734], ["Si", 0.6667, 1.0, 0.4734], ["Si", 0.8333, 0.3333, 0.4734], ["Si", 0.0, 0.6667, 0.4734], ["Si", 0.0, 0.1667, 0.4734], ["C", 0.1667, 0.6667, 0.46], ["C", 0.3333, 0.0, 0.46], ["C", 0.1667, 0.1667, 0.46], ["C", 0.3333, 0.5, 0.46], ["C", 0.5, 0.8333, 0.46], ["C", 0.5, 0.3333, 0.46], ["C", 0.6667, 0.6667, 0.46], ["C", 0.8333, 0.0, 0.46], ["C", 0.6667, 0.1667, 0.46], ["C", 0.8333, 0.5, 0.46], ["C", 0.0, 0.8333, 0.46], ["C", 0.0, 0.3333, 0.46], ["Si", 0.1667, 0.6667, 0.4201], ["Si", 0.3333, 0.0, 0.4201], ["Si", 0.1667, 0.1667, 0.4201], ["Si", 0.3333, 0.5, 0.4201], ["Si", 0.5, 0.8333, 0.4201], ["Si", 0.5, 0.3333, 0.4201], ["Si", 0.6667, 0.6667, 0.4201], ["Si", 0.8333, 0.0, 0.4201], ["Si", 0.6667, 0.1667, 0.4201], ["Si", 0.8333, 0.5, 0.4201], ["Si", 0.0, 0.8333, 0.4201], ["Si", 0.0, 0.3333, 0.4201], ["C", 1.0, 0.5, 0.4069], ["C", 0.1667, 0.8333, 0.4069], ["C", 0.0, 0.0, 0.4069], ["C", 0.1667, 0.3333, 0.4069], ["C", 0.3333, 0.6667, 0.4069], ["C", 0.3333, 0.1667, 0.4069], ["C", 0.5, 0.5, 0.4069], ["C", 0.6667, 0.8333, 0.4069], ["C", 0.5, 1.0, 0.4069], ["C", 0.6667, 0.3333, 0.4069], ["C", 0.8333, 0.6667, 0.4069], ["C", 0.8333, 0.1667, 0.4069], ["Si", 1.0, 0.5, 0.3668], ["Si", 0.1667, 0.8333, 0.3668], ["Si", 0.0, 0.0, 0.3668], ["Si", 0.1667, 0.3333, 0.3668], ["Si", 0.3333, 0.6667, 0.3668], ["Si", 0.3333, 0.1667, 0.3668], ["Si", 0.5, 0.5, 0.3668], ["Si", 0.6667, 0.8333, 0.3668], ["Si", 0.5, 1.0, 0.3668], ["Si", 0.6667, 0.3333, 0.3668], ["Si", 0.8333, 0.6667, 0.3668], ["Si", 0.8333, 0.1667, 0.3668], ["C", 0.1667, 0.6667, 0.3535], ["C", 0.3333, 0.0, 0.3535], ["C", 0.1667, 0.1667, 0.3535], ["C", 0.3333, 0.5, 0.3535], ["C", 0.5, 0.8333, 0.3535], ["C", 0.5, 0.3333, 0.3535], ["C", 0.6667, 0.6667, 0.3535], ["C", 0.8333, 0.0, 0.3535], ["C", 0.6667, 0.1667, 0.3535], ["C", 0.8333, 0.5, 0.3535], ["C", 0.0, 0.8333, 0.3535], ["C", 0.0, 0.3333, 0.3535], ["H", 0.1667, 0.6667, 0.3308], ["H", 0.3333, 0.0, 0.3308], ["H", 0.1667, 0.1667, 0.3308], ["H", 0.3333, 0.5, 0.3308], ["H", 0.5, 0.8333, 0.3308], ["H", 0.5, 0.3333, 0.3308], ["H", 0.6667, 0.6667, 0.3308], ["H", 0.8333, 0.0, 0.3308], ["H", 0.6667, 0.1667, 0.3308], ["H", 0.8333, 0.5, 0.3308], ["H", 0.0, 0.8333, 0.3308], ["H", 0.0, 0.3333, 0.3308], ["Si", 0.0053, 0.5005, 0.9974], ["Si", 0.1649, 0.8289, 0.9993], ["Si", 0.9999, 0.0004, 0.0017], ["Si", 0.1641, 0.3366, 0.0005], ["Si", 0.3371, 0.6649, 0.0008], ["Si", 0.3304, 0.1658, 0.0001], ["Si", 0.4999, 0.5001, 0.9999], ["Si", 0.6684, 0.8338, 0.0018], ["Si", 0.4977, 0.9995, 0.0002], ["Si", 0.6652, 0.3298, 0.9978], ["Si", 0.8337, 0.6698, 0.0011], ["Si", 0.8257, 0.158, 0.9989], ["C", 0.1689, 0.6656, 0.0128], ["C", 0.3306, 0.9979, 0.0128], ["C", 0.1655, 0.1691, 0.0133], ["C", 0.3334, 0.4984, 0.0141], ["C", 0.5013, 0.8339, 0.0132], ["C", 0.5005, 0.3327, 0.0122], ["C", 0.6659, 0.6662, 0.0141], ["C", 0.8334, 0.9984, 0.0144], ["C", 0.6642, 0.1661, 0.013], ["C", 0.8346, 0.4998, 0.0106], ["C", 0.0019, 0.8335, 0.0137], ["C", 0.9942, 0.3301, 0.0122], ["Si", 0.1669, 0.6662, 0.0529], ["Si", 0.3328, 0.9994, 0.053], ["Si", 0.1664, 0.1674, 0.0534], ["Si", 0.3333, 0.4994, 0.0535], ["Si", 0.5002, 0.8334, 0.0534], ["Si", 0.5003, 0.3331, 0.0527], ["Si", 0.6663, 0.6666, 0.0536], ["Si", 0.8333, 0.9999, 0.0538], ["Si", 0.6662, 0.1671, 0.0529], ["Si", 0.8337, 0.4994, 0.0522], ["Si", 0.0006, 0.8333, 0.0535], ["Si", 0.9983, 0.3326, 0.0526], ["C", 0.1667, 0.5, 0.0665], ["C", 0.3333, 0.8333, 0.0665], ["C", 0.1667, 1.0, 0.0665], ["C", 0.3333, 0.3333, 0.0665], ["C", 0.5, 0.6667, 0.0665], ["C", 0.5, 0.1667, 0.0665], ["C", 0.6667, 0.5, 0.0665], ["C", 0.8333, 0.8333, 0.0665], ["C", 0.6667, 1.0, 0.0665], ["C", 0.8333, 0.3333, 0.0665], ["C", 0.0, 0.6667, 0.0665], ["C", 0.0, 0.1667, 0.0665], ["Si", 0.1667, 0.5, 0.1066], ["Si", 0.3333, 0.8333, 0.1066], ["Si", 0.1667, 1.0, 0.1066], ["Si", 0.3333, 0.3333, 0.1066], ["Si", 0.5, 0.6667, 0.1066], ["Si", 0.5, 0.1667, 0.1066], ["Si", 0.6667, 0.5, 0.1066], ["Si", 0.8333, 0.8333, 0.1066], ["Si", 0.6667, 1.0, 0.1066], ["Si", 0.8333, 0.3333, 0.1066], ["Si", 0.0, 0.6667, 0.1066], ["Si", 0.0, 0.1667, 0.1066], ["C", 0.1667, 0.6667, 0.1199], ["C", 0.3333, 0.0, 0.1199], ["C", 0.1667, 0.1667, 0.1199], ["C", 0.3333, 0.5, 0.1199], ["C", 0.5, 0.8333, 0.1199], ["C", 0.5, 0.3333, 0.1199], ["C", 0.6667, 0.6667, 0.1199], ["C", 0.8333, 0.0, 0.1199], ["C", 0.6667, 0.1667, 0.1199], ["C", 0.8333, 0.5, 0.1199], ["C", 0.0, 0.8333, 0.1199], ["C", 0.0, 0.3333, 0.1199], ["Si", 0.1667, 0.6667, 0.1599], ["Si", 0.3333, 0.0, 0.1599], ["Si", 0.1667, 0.1667, 0.1599], ["Si", 0.3333, 0.5, 0.1599], ["Si", 0.5, 0.8333, 0.1599], ["Si", 0.5, 0.3333, 0.1599], ["Si", 0.6667, 0.6667, 0.1599], ["Si", 0.8333, 0.0, 0.1599], ["Si", 0.6667, 0.1667, 0.1599], ["Si", 0.8333, 0.5, 0.1599], ["Si", 0.0, 0.8333, 0.1599], ["Si", 0.0, 0.3333, 0.1599], ["C", 1.0, 0.5, 0.1731], ["C", 0.1667, 0.8333, 0.1731], ["C", 0.0, 0.0, 0.1731], ["C", 0.1667, 0.3333, 0.1731], ["C", 0.3333, 0.6667, 0.1731], ["C", 0.3333, 0.1667, 0.1731], ["C", 0.5, 0.5, 0.1731], ["C", 0.6667, 0.8333, 0.1731], ["C", 0.5, 1.0, 0.1731], ["C", 0.6667, 0.3333, 0.1731], ["C", 0.8333, 0.6667, 0.1731], ["C", 0.8333, 0.1667, 0.1731], ["Si", 1.0, 0.5, 0.2131], ["Si", 0.1667, 0.8333, 0.2131], ["Si", 0.0, 0.0, 0.2131], ["Si", 0.1667, 0.3333, 0.2131], ["Si", 0.3333, 0.6667, 0.2131], ["Si", 0.3333, 0.1667, 0.2131], ["Si", 0.5, 0.5, 0.2131], ["Si", 0.6667, 0.8333, 0.2131], ["Si", 0.5, 1.0, 0.2131], ["Si", 0.6667, 0.3333, 0.2131], ["Si", 0.8333, 0.6667, 0.2131], ["Si", 0.8333, 0.1667, 0.2131], ["C", 0.1667, 0.6667, 0.2265], ["C", 0.3333, 0.0, 0.2265], ["C", 0.1667, 0.1667, 0.2265], ["C", 0.3333, 0.5, 0.2265], ["C", 0.5, 0.8333, 0.2265], ["C", 0.5, 0.3333, 0.2265], ["C", 0.6667, 0.6667, 0.2265], ["C", 0.8333, 0.0, 0.2265], ["C", 0.6667, 0.1667, 0.2265], ["C", 0.8333, 0.5, 0.2265], ["C", 0.0, 0.8333, 0.2265], ["C", 0.0, 0.3333, 0.2265], ["H", 0.1667, 0.6667, 0.2491], ["H", 0.3333, 0.0, 0.2491], ["H", 0.1667, 0.1667, 0.2491], ["H", 0.3333, 0.5, 0.2491], ["H", 0.5, 0.8333, 0.2491], ["H", 0.5, 0.3333, 0.2491], ["H", 0.6667, 0.6667, 0.2491], ["H", 0.8333, 0.0, 0.2491], ["H", 0.6667, 0.1667, 0.2491], ["H", 0.8333, 0.5, 0.2491], ["H", 0.0, 0.8333, 0.2491], ["H", 0.0, 0.3333, 0.2491], ["O", 0.3628, 0.054, 0.8265], ["Zn", 0.9473, 0.8519, 0.7527], ["Zn", 0.2717, 0.8565, 0.8415], ["O", 0.4448, 0.1283, 0.917], ["O", 0.3085, 0.6722, 0.7554], ["O", 0.9912, 0.9966, 0.9666], ["O", 0.8326, 0.6931, 0.9665], ["O", 0.6839, 0.1147, 0.9179], ["O", 0.9838, 0.3482, 0.8219], ["O", 0.8779, 0.4273, 0.8695], ["O", 0.0387, 0.5147, 0.9632], ["O", 0.9889, 0.4804, 0.616], ["Zn", 0.075, 0.0362, 0.6967], ["O", 0.0828, 0.8984, 0.6735], ["Zn", 0.1831, 0.1755, 0.6357], ["O", 0.1722, 0.1708, 0.9099], ["O", 0.8118, 0.5767, 0.8145], ["Al", 0.9378, 0.3161, 0.8589], ["O", 0.9096, 0.6166, 0.9192], ["Zn", 0.6984, 0.5203, 0.942], ["Al", 0.8558, 0.9878, 0.8541], ["O", 0.4664, 0.9609, 0.6122], ["O", 0.1477, 0.8935, 0.9119], ["Zn", 0.4889, 0.0787, 0.7958], ["O", 0.0627, 0.8206, 0.8284], ["Zn", 0.1604, 0.1858, 0.949], ["O", 0.6758, 0.8379, 0.9653], ["Al", 0.3706, 0.7486, 0.8986], ["Al", 0.2118, 0.8509, 0.6827], ["Al", 0.3344, 0.3766, 0.7922], ["O", 0.4945, 0.6328, 0.6594], ["Zn", 0.3775, 0.6931, 0.7939], ["Al", 0.0654, 0.9898, 0.8997], ["O", 0.0174, 0.9988, 0.8644], ["O", 0.3856, 0.3573, 0.8709], ["Al", 0.8566, 0.2841, 0.794], ["Zn", 0.3816, 0.2404, 0.9004], ["Zn", 0.1357, 0.0225, 0.8239], ["O", 0.7459, 0.7948, 0.7676], ["O", 0.8361, 0.8847, 0.8224], ["O", 0.4601, 0.5313, 0.7658], ["Zn", 0.7548, 0.9938, 0.6397], ["O", 0.4851, 0.976, 0.7614], ["O", 0.5149, 0.8147, 0.9238], ["O", 0.5038, 0.533, 0.6145], ["O", 0.3429, 0.1653, 0.6161], ["O", 0.015, 0.0149, 0.6156], ["O", 0.629, 0.6501, 0.7161], ["Al", 0.1846, 0.3682, 0.689], ["O", 0.3203, 0.5067, 0.814], ["Zn", 0.6805, 0.0834, 0.7485], ["O", 0.8108, 0.0991, 0.781], ["Al", 0.0857, 0.7258, 0.9303], ["O", 0.9331, 0.4416, 0.7738], ["O", 0.4942, 0.3697, 0.8044], ["Al", 0.6241, 0.2375, 0.9279], ["Al", 0.7423, 0.7536, 0.8936], ["O", 0.3186, 0.4995, 0.9211], ["O", 0.3246, 0.667, 0.6149], ["Zn", 0.6272, 0.0268, 0.8817], ["O", 0.9984, 0.7155, 0.7618], ["O", 0.0071, 0.0231, 0.7334], ["O", 0.6481, 0.8295, 0.6121], ["Al", 0.488, 0.638, 0.9411], ["O", 0.1999, 0.3496, 0.7638], ["Al", 0.8399, 0.8463, 0.9504], ["O", 0.9062, 0.3768, 0.665], ["Al", 0.6542, 0.6987, 0.6352], ["O", 0.6381, 0.6501, 0.9212], ["O", 0.6634, 0.3277, 0.9625], ["O", 0.5109, 0.5166, 0.9655], ["O", 0.3118, 0.156, 0.9659], ["O", 0.198, 0.4688, 0.6586], ["O", 0.1845, 0.2145, 0.6756], ["Al", 0.3758, 0.8358, 0.7359], ["O", 0.6943, 0.8552, 0.8714], ["O", 0.1607, 0.8213, 0.9643], ["Zn", 0.3117, 0.9978, 0.9436], ["Al", 0.636, 0.6187, 0.7513], ["Zn", 0.5149, 0.7677, 0.847], ["Al", 0.2965, 0.4475, 0.8839], ["Al", 0.8764, 0.3282, 0.7024], ["O", 0.3771, 0.9554, 0.6624], ["O", 0.3859, 0.6309, 0.8732], ["O", 0.708, 0.5029, 0.7604], ["O", 0.33, 0.5069, 0.7092], ["O", 0.7214, 0.161, 0.7125], ["O", 0.2047, 0.663, 0.9187], ["Zn", 0.0276, 0.6501, 0.799], ["Al", 0.3463, 0.5258, 0.6337], ["O", 0.8067, 0.6805, 0.6168], ["O", 0.5619, 0.8409, 0.8096], ["O", 0.7928, 0.1196, 0.9658], ["O", 0.2144, 0.2106, 0.812], ["O", 0.803, 0.6648, 0.8697], ["Zn", 0.3869, 0.2552, 0.8371], ["Al", 0.6742, 0.4284, 0.7957], ["O", 0.1634, 0.3508, 0.9656], ["O", 0.0298, 0.3075, 0.7106], ["O", 0.6704, 0.3109, 0.6167], ["O", 0.6701, 0.116, 0.6541], ["Al", 0.6349, 0.9825, 0.9459], ["Al", 0.0686, 0.5201, 0.6502], ["Al", 0.7354, 0.9054, 0.7935], ["O", 0.1726, 0.7009, 0.6599], ["O", 0.1686, 0.8315, 0.6138], ["Al", 0.1929, 0.5209, 0.9455], ["O", 0.349, 0.6504, 0.9661], ["O", 0.2142, 0.3546, 0.614], ["O", 0.66, 0.3906, 0.9075], ["Al", 0.8725, 0.733, 0.8346], ["O", 0.2558, 0.8669, 0.7176], ["O", 0.8893, 0.4824, 0.7156], ["Al", 0.503, 0.6665, 0.6968], ["Al", 0.8861, 0.536, 0.7491], ["Zn", 0.0386, 0.203, 0.7452], ["O", 0.4921, 0.8251, 0.7082], ["Zn", 0.569, 0.0078, 0.6872], ["Al", 0.308, 0.8226, 0.6326], ["Zn", 0.4864, 0.125, 0.6356], ["O", 0.4246, 0.8864, 0.8713], ["O", 0.8837, 0.8937, 0.9147], ["O", 0.1977, 0.6644, 0.8213], ["O", 0.7812, 0.8461, 0.6576], ["Al", 0.7975, 0.2784, 0.6358], ["Al", 0.8181, 0.5188, 0.8892], ["Al", 0.3112, 0.5135, 0.746], ["Zn", 0.9566, 0.8462, 0.6418], ["O", 0.848, 0.1725, 0.6142], ["Al", 0.1673, 0.4864, 0.8305], ["O", 0.4943, 0.9927, 0.9653], ["O", 0.8181, 0.1282, 0.8592], ["O", 0.6795, 0.2604, 0.7983], ["O", 0.1304, 0.4001, 0.8656]]}, "definitions": "The barrier for holes is the channel's valence edge less the insulator's, and that for electrons is the insulator's conduction edge less the channel's. By our own rule, the glass's valence edge passes over one filled level for every 20 anions, which in oxides usually puts it 0.2 to 0.7 eV under the highest, and with nitrogen can put it further. Its conduction edge passes over up to as many empty levels that are spread over fewer than ten atoms.", "run_times": ["r²SCAN and HSE06 on the channel's crystal (8 atoms): 8 s on 16 vCPUs (Intel Xeon).", "melt, quench and vibrations of the glass with PET-MAD, 6 runs (131 atoms): 1,614 to 3,721 s each on 4 vCPUs (AMD EPYC, Intel Xeon).", "r²SCAN relaxation of the glass in the DFT code, 6 runs (131 atoms): 210 to 598 s each on 16 vCPUs (AMD EPYC, Intel Xeon).", "levels of the glass in the DFT code, once with HSE06 and twice with dielectric-dependent PBE0, 6 runs (131 atoms): 362 to 764 s each on 16 vCPUs (AMD EPYC, Intel Xeon).", "melt and quench of the insulator on the channel with PET-MAD, 10 runs (302 atoms): 1,269 to 4,414 s each on 16 vCPUs (AMD EPYC).", "r²SCAN relaxation of the stack in the DFT code, 10 runs (398 atoms): 217 to 685 s each on 16 vCPUs (Intel Xeon)."]}